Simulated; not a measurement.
{"formula": "CaNiSn", "space_group": "C2/m", "property": "Bader charges", "method": {"name": "r²SCAN, with Bader's analysis of the density", "program": "our DFT code", "known_error": "In our tests on over 100 crystals, our DFT code's and VASP's mean charges of an element differed by 0.01 e in the median, and by about 0.3 e at most, in perchlorates, where our DFT code's match a calculation with all the electrons."}, "notes": ["A Bader charge is not an oxidation state: in a salt it's usually smaller, and in an alloy it also counts how the atoms share the space.", "Our own script averages the atoms' charges, and gives any maximum of the density on a bond between two like atoms of a non-metal or metalloid to those atoms.", "Electrons between the atoms, as in an electride, count as an atom's unless the density has a maximum there.", "The values leave out spin–orbit coupling."], "caution": "The crystal's structure or ground state is in some doubt; see the notes after the results.", "values": {"mean_charges_e": {"Ca": 1.36, "Ni": -0.74, "Sn": -0.63}, "mean_basin_volumes_Å3": {"Ca": 14.9, "Ni": 19.7, "Sn": 32.0}}, "structure": {"cell": {"a": 11.779, "b": 4.357, "c": 5.293, "beta": 101.58}, "sites": [["Ca", "4i", 0.1193, 0, 0.3195], ["Ni", "4i", 0.2055, 0, 0.8786], ["Sn", "4i", 0.4, 0, 0.1907]], "relaxed_in": "r²SCAN", "starting_structure": "a calculated one from the Alexandria database"}, "ground_state": {"method": "r²SCAN", "program": "our DFT code", "energy_above_hull_meV_per_atom": 14, "magnetic_order": "none"}, "notes_on_the_results": {"notes": ["The remaining notes are on the crystal's structure and ground state.", "Another structure of this formula, one built by analogy with a form of CaPdSn, in space group Pnma, lies 10 meV per atom below the crystal."]}, "run_times": {"this_property": ["Our DFT code, r²SCAN single point with Bader charges (6 atoms, 720 k-points): 54 s on 4 vCPUs (Intel Xeon)."]}}